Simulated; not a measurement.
{"formula": "Mg8Ga2Si", "space_group": "C2/m", "property": "optical response and colour of a metal", "method": {"name": "r²SCAN", "program": "dft", "known_error": "In our tests on 21 metals, its reflectance near 633 nm missed the measured one by 4 percentage points in the median, but by 19 to 28 in copper, TiN and AuAl₂, and in an earlier test by 38 in VN."}, "notes": ["The spectrum is that of independent particles, without local fields or spin–orbit coupling. The free electrons' damping isn't calculated, but taken as 0.1 eV. The transitions between bands are smeared by 0.1 eV, and their lifetimes, which would smooth peaks and dips, are left out.", "A reflectance is a flat surface's at normal incidence, and the colour is that of its mirror reflection in daylight. They and ε are means over polarisations. The film is free-standing and has that mean ε, and the sunlight is AM1.5G. The sphere is far smaller than the wavelength, and a value for a range is a mean over photon energy.", "The lowest plasmon is taken as the first energy at which ε₁ rises through zero with an ε₂ under 2, or under 5 if that zero is sharp. The strongest peak of energy loss can lie far higher. Over 8 eV ε₁ often grazes zero, so the plasmon can be many eV wide, and another zero could have counted. Its energy hasn't been tested against measurement."], "values": {"unscreened_plasma_energy_of_free_electrons_eV": 5.23, "least_unscreened_plasma_energy_over_polarisations_eV": 4.94, "polarisation_of_plasmon_and_onset": "in the direction in which the crystal conducts best", "lowest_plasmon_eV": 12.55, "interband_onset_eV": null, "reflectance_percent": {"450 nm": 75, "550 nm": 72, "633 nm": 70, "650 nm": 70}, "permittivity_at_633_nm": {"ε1": -11, "ε2": 38}, "interband_ε2": {"0.5 eV": 42, "0.75 eV": 23, "1 eV": 30, "1.25 eV": 37, "1.5 eV": 43, "2 eV": 37, "3 eV": 14, "5 eV": 2.1}, "plasmonic_quality_−ε1/ε2_at_633_nm": 0.29, "colour_CIELAB": {"L*": 88, "a*": -1, "b*": -3, "C*": 3}, "sunlight_absorbed_by_an_opaque_piece_percent": 31, "daylight_through_a_10_nm_film_percent": 10, "width_of_hyperbolic_range_eV": 0.0, "absorption_of_a_small_sphere_in_water_um2_per_um3": {"400 to 700 nm": 7.9, "700 to 1350 nm": 3.2}, "mean_interband_ε2_from_800_to_2500_nm": 33}, "structure": {"cell": {"a": 16.09, "b": 4.52, "c": 6.601, "beta": 111.76}, "sites": [["Mg", "4i", 0.0929, 0, 0.4502], ["Mg", "4i", 0.1659, 0, 0.9476], ["Mg", "4i", 0.2987, 0, 0.7028], ["Mg", "4i", 0.4756, 0, 0.2173], ["Ga", "4i", 0.3238, 0, 0.315], ["Si", "2a", 0, 0, 0]], "relaxed_in": "r²SCAN", "starting_structure": "a calculated one from the Alexandria database"}, "ground_state": {"method": "r²SCAN", "program": "dft", "energy_above_hull_meV_per_atom": 72, "magnetic_order": "none"}, "notes_on_the_results": {"notes": ["The free electrons' plasma energy is 5.23 eV (5.6 perpendicular to the ab plane, 5.1 along a and 4.9 along b). The plasmon is given for light polarised in the direction in which the crystal conducts best. That polarisation's ε₁ first rises through zero at 0.92 eV, but with an ε₂ of 40 that is too damped to count as a plasmon. The lowest zero that is sharp, or has little loss, is the plasmon at 12.55 eV.", "Up to 8 eV, the mean ε₂ of the transitions between bands has a local peak of 47 at 1.7 eV. For light polarised in the direction in which the crystal conducts best, the ε₂ of the transitions between bands is already over 1 at 0.3 eV, the lowest energy that is looked at, so no onset is given. A clear window, in which it stays under 1 just above the plasmon, is looked for only where the plasmon lies under 5 eV.", "At 633 nm, depending on the polarisation, the reflectance runs from 65 to 75%, a contrast of 9 points by the unrounded values.", "The absorption of a small sphere of it in water has no strong, clear peak between 0.5 and 5 eV, but rises to 97 μm² per μm³ by 5 eV. The sphere's plasmon needs ε₁ near −3.5 and a small ε₂.", "From 1.22 eV to 1.87 eV, ε₁ is negative for one polarisation and positive for another, and that is the widest of several such stretches. But to count as hyperbolic it has to be larger in size than ε₂ in both, and no such range is 0.05 eV wide. Within that stretch it comes nearest at 1.66 eV, where ε is −17 + 52i at 53° from a and 14 + 45i along b."]}, "run_times": {"this_property": ["r²SCAN single point with independent-particle optics (11 atoms, 315 k-points, 121 bands, k·p interpolation between the k-points): 45 s on 16 vCPUs (AMD EPYC)."]}}